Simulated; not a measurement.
{"material": "amorphous SiO₂/largely crystalline HfO₂ with an oxide layer of 75% Lu and 25% V", "family": "dipole layers between amorphous silica and largely crystalline hafnia", "design": {"dopant": "Lu", "codopant": "V", "share": 25}, "added_cations_1e14_per_cm2": {"Lu": 5.44, "V": 1.81}, "method": "Learned potentials made this structure. NEP89 quenched the two films, and PET-MAD relaxed them, and then, with every mass set to 25 u, melted the middle of the stack at 5000 K, held it at 3200 K for 4.5 ps, cooled it to 1400 K in 9 ps and then to 100 K, and relaxed it. r²SCAN at 500 eV (PAW, Γ point, dipole correction) then relaxed it for up to 12 steps, towards 0.12 eV/Å. Atoms tagged 0 stayed where the potentials put them, and those tagged 2 moved as one body. The undoped stacks' and crystalline oxides' values were calculated beforehand in the DFT code, with the same PAW files. A threshold shift is the vacuum step of a blank, which is the same stack with a layer of HfO₂, less this stack's.", "check_against_measurements": "This method missed its check: for six elements, differences between mean shifts were 0.32 V off, where 0.25 was allowed and predicting no change gives 0.44. That supports a large change's direction, and not its size. The other quantities are unchecked. No measured shift was compared for Lu. No measured shift was compared for V.", "limits": "There is no silicon channel, gate metal or fixed charge, and the layer was put at the interface by hand. The potentials have no explicit long-range electrostatics. PET-MAD's energies favour large dipoles more than r²SCAN's do, so it probably exaggerates differences between layers. The slab's free faces can set its gap. The melt's height is fixed by an assumed volume for each oxide, which the added thickness mostly repeats.", "note": "This is one small glass. Its step scatters from glass to glass by 0.6 to 1.2 V, depending on the layer, so only the mean of many is a prediction. A state's shares are as the DFT code divides it among the atoms, and another division would give other shares.", "zero_of_the_shifts": "The blank only adds HfO₂ to HfO₂, which should shift nothing, yet its vacuum step lies 0.26 ± 0.05 V from that of the stack with no layer, for an unknown cause. So the zero of these shifts is unsure by about that much, and those from the blank were mostly more negative than the measured ones. This layer's mean shift is negative from the blank and positive from the stack with no layer, so the calculation doesn't show which way it moves a threshold.", "threshold_shift_of_all_cells_V": {"mean": -0.107, "standard_error": 0.081, "cells": 127, "mean_from_the_stack_with_no_layer": 0.166}, "r2SCAN": {"vacuum_step_hafnia_less_silica_eV": -0.802, "slab_gap_eV": 2.169, "highest_filled_state_shares": {"Si": 0.01, "O": 0.9, "Hf": 0.03, "Lu": 0.06, "V": 0.0}, "lowest_empty_state_shares": {"Si": 0.02, "O": 0.26, "Hf": 0.01, "Lu": 0.01, "V": 0.7}, "threshold_shift_V": -0.677, "largest_force_left_eV_per_angstrom": 0.135, "dopants": {"Lu": {"effective_coordination_number": 5.45, "oxygen_bond_angstrom": 2.206, "share_of_its_oxygens_on_Si": 0.43, "share_of_its_oxygens_on_Hf": 0.64}, "V": {"effective_coordination_number": 3.63, "oxygen_bond_angstrom": 1.706, "share_of_its_oxygens_on_Si": 0.38, "share_of_its_oxygens_on_Hf": 0.38}}, "Si_O_Si_bridges": 40, "oxygens_on_one_Si": 16, "O_O_bonds": 0}, "structure_from_the_learned_potentials": {"cell_angstrom": [10.5, 10.5, 29.0], "elements": "Si O Si O O O O O O Si O O Si O O O Si O O O Si O O O Si O O O O O Si O Si Si Si Si Si Si O O O O O Si Si O O O Si O O Si O Si Si O O Si O Si O O O O Si O O O O O Si O O Hf O O O O O O O O Hf Hf O Hf O O Hf O O O O O O O O O Hf Hf Hf Hf Hf Hf Hf O Hf O O O O O Hf Hf Hf Hf O O O Hf O O O Hf O O O Hf O O O O O Hf Hf O O O O Hf O Hf O O Lu Lu Lu O V O O O O O Lu O O O O O O Lu O Lu O V", "tags": "0010100110000100011111110000010100001110001101101101011001100100011011102112212211121121212121122212121112211112112122112222112222121221121212211111111111111111111111", "positions_angstrom": [[4.132, 8.754, 5.805], [2.688, 8.373, 5.103], [0.241, 10.162, 12.691], [7.721, 10.191, 6.166], [0.658, 8.944, 11.648], [3.812, 10.216, 6.413], [1.936, 1.716, 5.923], [5.525, 1.259, 9.404], [3.712, 7.929, 9.297], [5.612, 3.394, 6.517], [0.353, 2.418, 8.013], [10.269, 0.332, 6.519], [8.254, 7.881, 8.34], [9.325, 2.82, 10.18], [8.756, 3.938, 7.775], [3.432, 5.638, 8.223], [9.342, 2.672, 8.606], [3.254, 8.165, 11.817], [10.492, 7.616, 15.454], [6.098, 3.834, 10.739], [4.058, 7.086, 16.49], [3.852, 2.627, 10.313], [9.419, 5.922, 13.548], [1.567, 6.841, 10.165], [0.407, 1.832, 6.475], [3.043, 1.366, 8.193], [9.001, 9.326, 8.323], [4.945, 4.82, 6.093], [0.233, 7.231, 5.424], [1.65, 0.159, 13.388], [9.237, 6.753, 5.863], [1.545, 6.764, 12.914], [8.638, 3.799, 6.148], [2.546, 6.866, 8.848], [3.883, 5.871, 6.668], [1.753, 7.31, 5.95], [1.638, 7.669, 11.599], [9.173, 4.323, 13.855], [3.511, 10.326, 10.397], [9.83, 2.774, 5.648], [2.514, 5.866, 5.773], [5.71, 3.415, 8.121], [9.28, 3.257, 12.663], [2.228, 0.829, 14.757], [7.04, 8.724, 5.947], [3.814, 5.215, 11.452], [9.732, 9.672, 13.844], [8.46, 1.379, 8.129], [5.43, 2.892, 9.619], [10.152, 0.884, 11.807], [4.424, 7.41, 6.693], [6.929, 7.757, 11.127], [5.634, 8.903, 5.143], [5.4, 4.968, 11.699], [10.146, 2.492, 11.55], [9.16, 6.843, 7.486], [8.917, 5.226, 5.435], [3.877, 1.13, 9.558], [7.835, 7.42, 9.812], [3.354, 1.25, 6.624], [6.888, 8.104, 7.468], [7.609, 4.097, 14.263], [7.098, 3.296, 5.851], [4.581, 2.198, 6.113], [8.854, 0.055, 7.279], [2.552, 2.416, 14.429], [5.686, 8.79, 10.794], [1.863, 7.658, 7.57], [7.764, 8.33, 12.314], [1.163, 0.688, 15.965], [4.112, 8.811, 10.555], [8.114, 7.74, 5.2], [9.181, 1.47, 23.843], [3.183, 3.869, 15.825], [8.119, 4.979, 20.261], [6.372, 1.468, 23.893], [9.182, 4.972, 23.84], [0.129, 8.501, 20.176], [1.442, 3.219, 22.081], [3.937, 8.469, 23.844], [5.327, 8.754, 19.413], [8.334, 6.682, 18.192], [1.485, 8.489, 18.708], [10.476, 10.217, 23.469], [8.11, 1.449, 20.299], [4.072, 3.069, 19.726], [3.932, 1.475, 23.839], [6.972, 5.129, 16.453], [7.81, 1.47, 22.37], [8.284, 3.158, 18.262], [3.973, 6.718, 21.884], [2.583, 4.872, 14.057], [9.188, 8.471, 23.843], [6.491, 6.598, 14.354], [3.092, 7.528, 15.267], [3.929, 4.972, 23.844], [6.371, 4.968, 23.894], [3.967, 3.226, 21.884], [7.194, 4.891, 18.452], [5.226, 6.719, 23.47], [7.016, 8.261, 17.944], [2.561, 4.97, 22.368], [9.598, 3.097, 19.781], [9.534, 6.719, 19.829], [4.297, 6.984, 19.785], [6.692, 3.22, 22.08], [10.479, 6.719, 23.465], [3.002, 3.257, 17.865], [8.082, 8.366, 20.194], [0.031, 1.276, 19.783], [0.591, 6.723, 18.371], [9.218, 3.218, 21.886], [1.532, 4.9, 18.51], [0.801, 5.97, 14.775], [7.809, 4.97, 22.369], [4.121, 10.332, 19.677], [9.221, 10.218, 21.886], [1.123, 4.97, 23.891], [7.786, 10.16, 18.325], [9.259, 10.129, 19.765], [1.122, 1.468, 23.897], [6.378, 8.471, 23.895], [6.696, 10.218, 22.078], [5.222, 3.22, 23.467], [5.69, 3.579, 18.728], [5.288, 1.426, 20.115], [6.697, 6.721, 22.083], [5.229, 10.218, 23.468], [1.445, 10.22, 22.081], [3.972, 10.216, 21.887], [3.732, 0.25, 15.098], [9.222, 6.721, 21.883], [3.235, 7.016, 17.967], [2.564, 8.47, 22.37], [2.558, 1.47, 22.37], [2.74, 1.534, 20.105], [3.092, 5.013, 20.016], [1.448, 6.721, 22.076], [0.463, 3.264, 18.228], [10.472, 3.218, 23.47], [0.063, 9.827, 18.036], [7.814, 8.47, 22.371], [1.129, 8.468, 23.893], [2.85, 8.464, 20.265], [3.75, 6.541, 13.49], [2.862, 3.47, 12.401], [8.442, 7.762, 14.172], [5.395, 7.925, 16.733], [5.066, 1.064, 15.991], [10.329, 4.172, 14.957], [5.214, 4.553, 13.293], [1.127, 3.073, 11.511], [4.957, 2.808, 15.76], [1.742, 5.168, 16.477], [9.927, 9.573, 16.008], [4.476, 5.521, 15.864], [6.186, 6.351, 11.552], [8.036, 8.605, 16.17], [2.704, 10.06, 18.263], [0.155, 4.925, 20.069], [4.955, 0.744, 17.698], [1.422, 1.322, 18.17], [5.867, 6.319, 18.935], [6.817, 1.595, 18.613], [6.559, 0.672, 15.577], [6.316, 5.056, 14.927]]}, "structure_after_r2SCAN": {"cell_angstrom": [10.5, 10.5, 29.0], "elements": "Si O Si O O O O O O Si O O Si O O O Si O O O Si O O O Si O O O O O Si O Si Si Si Si Si Si O O O O O Si Si O O O Si O O Si O Si Si O O Si O Si O O O O Si O O O O O Si O O Hf O O O O O O O O Hf Hf O Hf O O Hf O O O O O O O O O Hf Hf Hf Hf Hf Hf Hf O Hf O O O O O Hf Hf Hf Hf O O O Hf O O O Hf O O O Hf O O O O O Hf Hf O O O O Hf O Hf O O Lu Lu Lu O V O O O O O Lu O O O O O O Lu O Lu O V", "tags": "0010100110000100011111110000010100001110001101101101011001100100011011102112212211121121212121122212121112211112112122112222112222121221121212211111111111111111111111", "positions_angstrom": [[4.132, 8.754, 5.805], [2.688, 8.373, 5.103], [0.319, 10.04, 12.604], [7.721, 10.191, 6.166], [0.677, 8.772, 11.607], [3.812, 10.216, 6.413], [1.936, 1.716, 5.923], [5.581, 1.163, 9.263], [3.702, 7.952, 9.252], [5.612, 3.394, 6.517], [0.353, 2.418, 8.013], [10.269, 0.332, 6.519], [8.254, 7.881, 8.34], [9.368, 2.783, 10.196], [8.756, 3.938, 7.775], [3.432, 5.638, 8.223], [9.342, 2.672, 8.606], [3.328, 8.093, 11.774], [10.797, 7.528, 15.383], [6.297, 3.702, 10.668], [4.424, 6.756, 16.347], [4.018, 2.541, 10.306], [9.751, 5.802, 13.352], [1.621, 6.732, 10.174], [0.407, 1.832, 6.475], [3.043, 1.366, 8.193], [9.001, 9.326, 8.323], [4.945, 4.82, 6.093], [0.233, 7.231, 5.424], [1.77, 0.015, 13.202], [9.237, 6.753, 5.863], [1.737, 6.65, 12.905], [8.638, 3.799, 6.148], [2.546, 6.866, 8.848], [3.883, 5.871, 6.668], [1.753, 7.31, 5.95], [1.721, 7.559, 11.6], [9.463, 4.242, 13.752], [3.582, 10.298, 10.388], [9.83, 2.774, 5.648], [2.514, 5.866, 5.773], [5.71, 3.415, 8.121], [9.968, 3.13, 12.717], [2.409, 0.637, 14.562], [7.04, 8.724, 5.947], [3.97, 5.055, 11.327], [9.861, 9.581, 13.806], [8.46, 1.379, 8.129], [5.553, 2.784, 9.58], [10.187, 0.712, 11.68], [4.424, 7.41, 6.693], [6.971, 7.694, 11.102], [5.634, 8.903, 5.143], [5.552, 4.828, 11.602], [10.371, 2.304, 11.407], [9.16, 6.843, 7.486], [8.917, 5.226, 5.435], [3.936, 1.075, 9.511], [7.865, 7.355, 9.786], [3.354, 1.25, 6.624], [6.888, 8.104, 7.468], [7.86, 3.959, 13.795], [7.098, 3.296, 5.851], [4.581, 2.198, 6.113], [8.854, 0.055, 7.279], [2.781, 2.204, 14.194], [5.732, 8.719, 10.75], [1.863, 7.658, 7.57], [7.83, 8.272, 12.262], [1.376, 0.544, 15.796], [4.159, 8.775, 10.527], [8.114, 7.74, 5.2], [9.639, 1.127, 23.606], [3.535, 3.593, 15.61], [8.555, 4.624, 19.999], [6.83, 1.125, 23.656], [9.64, 4.629, 23.603], [0.574, 8.16, 19.948], [1.9, 2.876, 21.844], [4.395, 8.126, 23.607], [5.784, 8.41, 19.239], [8.75, 6.344, 17.943], [1.926, 8.147, 18.47], [10.934, 9.874, 23.232], [8.534, 1.1, 20.053], [4.514, 2.736, 19.495], [4.39, 1.132, 23.602], [7.362, 4.723, 16.161], [8.267, 1.126, 22.133], [8.721, 2.815, 17.996], [4.431, 6.375, 21.647], [2.778, 4.692, 13.918], [9.646, 8.128, 23.606], [6.811, 6.418, 14.222], [3.384, 7.24, 15.203], [4.387, 4.629, 23.607], [6.829, 4.625, 23.657], [4.425, 2.883, 21.647], [7.633, 4.545, 18.168], [5.684, 6.376, 23.233], [7.403, 7.914, 17.775], [3.019, 4.627, 22.131], [10.013, 2.782, 19.548], [9.958, 6.385, 19.582], [4.749, 6.64, 19.583], [7.15, 2.876, 21.843], [10.937, 6.376, 23.228], [3.423, 2.944, 17.655], [8.513, 8.055, 19.928], [0.472, 0.966, 19.596], [1.004, 6.385, 18.158], [9.676, 2.875, 21.649], [1.966, 4.568, 18.346], [1.06, 5.838, 14.796], [8.267, 4.626, 22.132], [4.562, 9.986, 19.422], [9.679, 9.875, 21.649], [1.58, 4.627, 23.654], [8.374, 9.863, 17.976], [9.739, 9.812, 19.543], [1.58, 1.125, 23.66], [6.836, 8.128, 23.658], [7.153, 9.875, 21.841], [5.679, 2.876, 23.23], [6.132, 3.244, 18.495], [5.72, 1.08, 19.836], [7.155, 6.378, 21.846], [5.687, 9.874, 23.231], [1.903, 9.877, 21.844], [4.43, 9.873, 21.65], [3.867, -0.025, 14.905], [9.68, 6.378, 21.646], [3.629, 6.631, 17.819], [3.022, 8.127, 22.133], [3.016, 1.127, 22.133], [3.194, 1.188, 19.866], [3.543, 4.669, 19.829], [1.906, 6.378, 21.839], [0.889, 2.944, 18.038], [10.93, 2.875, 23.233], [0.553, 9.536, 17.863], [8.272, 8.126, 22.134], [1.586, 8.125, 23.656], [3.295, 8.127, 20.024], [3.92, 6.395, 13.334], [2.927, 3.318, 12.226], [8.73, 7.609, 14.003], [5.742, 7.606, 16.593], [5.346, 0.651, 15.687], [10.357, 4.212, 15.086], [5.393, 4.41, 13.185], [1.389, 2.658, 11.094], [5.219, 2.393, 15.53], [2.114, 4.856, 16.329], [10.05, 9.466, 15.996], [4.835, 5.22, 15.704], [6.234, 6.277, 11.503], [8.274, 8.272, 15.98], [3.159, 9.718, 18.007], [0.592, 4.606, 19.88], [5.496, 0.27, 17.395], [1.856, 1.002, 17.978], [6.306, 5.974, 18.7], [7.257, 1.256, 18.356], [6.707, 0.213, 14.987], [6.623, 4.855, 14.673]]}, "run_times": ["melt and quench of 2 cells with the learned potential PET-MAD, 64 runs (166 atoms): 2,154 to 5,784 s each on 4 vCPUs (AMD EPYC, Intel Xeon).", "r²SCAN relaxation, 128 runs (166 atoms): 105 to 1,331 s each on 16 vCPUs (AMD EPYC, Intel Xeon).", "HSE06 single point, 4 runs (166 atoms): 448 to 877 s each on 16 vCPUs (AMD EPYC, Intel Xeon)."]}